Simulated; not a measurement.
{"title": "SiF₄ leaving (*Si)SiF₃, with a neighbour's F, on Si(100)-(2×1), with one F on each dimer atom (after 2 F₂)", "sort": "elimination of a saturated product", "process": "chemical etching, by neutral molecules or atoms in a vacuum, with no ions, light or solvent", "equation": "(*Si)SiF₃ + *Ge–F → *Si + *Ge + SiF₄(g)", "notation": "A star marks an atom that is bound to the rest of the solid, a dot a dangling bond, and (g) one molecule or atom in the gas.", "surface": "Si(100)-(2×1), with one F on each dimer atom. Ge took the place of one of the Si atoms that bind the reacting atom to the solid. The surface had already been through (*Ge)(*Si)(*SiF)SiF + F₂(g) → (*Ge)(*Si)SiF₂ + *SiF₂. Then came (*Ge)(*Si)SiF₂ + F₂(g) → (*Si)SiF₃ + *GeF. Each earlier step gave the lowest such product that a search found, whatever its barrier.", "series": [{"series": "A surface atom takes a neighbour's end group (the surface: Si(100)-(2×1), with one F on each dimer atom; the site: 1; the atom's end groups: F₃; the atom's bonds to the solid: 1; the earlier steps: 2 × F₂; the group that moves: F)", "what_changes": "the atom's replaced neighbours", "here": "1 Ge"}, {"series": "A surface atom takes a neighbour's end group (the surface: Si(100)-(2×1), with one X on each dimer atom; the site: 1; the atom's end groups: X₃; the atom's bonds to the solid: 1; the earlier steps: 2 × X₂; the atom's replaced neighbours: 1 Ge; the group that moves: X)", "what_changes": "the halogen X", "here": "F"}], "method": {"slab": "The slab was cut from the bulk crystal, with 7 atomic layers and an H-capped back. The lowest 2 layers and their H are held. For this record DFT relaxed all but the 32 held atoms of the slab's 84 (GeSi₅₅H₁₆F₁₂), in a periodic cell of 10.87 by 10.87 Å at 90° (1.18 nm²) that is 25 Å high.", "dft": "Plane-wave PAW DFT, with a cutoff of 570 eV (around which the plane waves fade out), a 2×2 mesh of k-points shifted from Γ by 0.5 and 0.5 of a step, Gaussian smearing of 0.01 eV and a dipole correction. Each gas is one molecule in a box, at the same cutoff. Structures were converged on r²SCAN+rVV10's own forces, to 0.03 eV/Å unless a doubt says otherwise, by our optimiser, in which a learned potential only chooses the next point. Each energy is then a single point with a search for lower electronic states, magnetic ones included. The values in HSE06-D3(BJ), rev-vdW-DF2 and RPBE are such single points on r²SCAN+rVV10's structures, and not those methods' own minima or saddles. RPBE has no dispersion term, so can put a state that dispersion binds, as it does a large adsorbed molecule, far too high.", "search": "Paths were searched with the potential PET-MAD (PET-MAD-S 1.6, learned from r²SCAN without spin), with D3(BJ) added. From 3 choices of reacting atoms it relaxed 109 poses with the bonds half made, tried to climb from 5 of them to saddles, and drove the bonds from 10 other starts, and found 13 paths, repeats included. 5 of the lowest paths were then tried in DFT. The record gives the lowest, preferring those without side reactions. Each saddle has a negative curvature in DFT, and was followed down on both sides. A lower path, or another reaction altogether, may exist. Beside those counts, a second search from 23 new starts, with another learned potential, offered DFT two further paths. The path that is given came from it. The lowest product was also sought by a second search, from new starts.", "clusters": "A value “on a cluster” is the slab's in HSE06-D3(BJ), plus the named method's less HSE06-D3(BJ)'s on H18F4GeSi11, which is cut from each structure around the reacting atoms, with H on its 18 cut bonds. A gas is its own cluster. Those runs are the DFT code's, all-electron and scalar-relativistic, with the functionals in x2c-TZVPPall with added diffuse functions, and with no counterpoise correction. Whatever the cluster leaves out, such as most of a molecule's binding by dispersion, stays the hybrid's. As a test of the cut, the change from r²SCAN+rVV10 to HSE06-D3(BJ) in the barrier differs by 0.01 eV between cluster and slab, or 1% of that value.", "zero_point_terms": "They are harmonic, from the vibrations of 13 atoms at and around the reacting bonds, with all the others held."}, "known_errors": ["Against seven measured activation energies of eliminations from silanes, halodisilanes and germanes in the gas, r²SCAN+rVV10 with zero-point terms was off by 0.18 eV on average (8%), and missed our mark on the changes between like reactions (0.28 eV off, or about 100% of their mean size). On those molecules ωB97M-V (7%) and CCSD(T) (5%) met our marks. Taking SiF₂, SiCl₂, GeCl₂ or GeBr₂ out of a whole dimer on a perfect (100) terrace needed about twice the energy that their measured desorption temperatures imply (2.1 eV or 93% more, for an assumed prefactor of 10¹⁴ per second), which missed our mark, so a real face probably loses them by another route.", "In a random 44 steps with a whole barrier, a harder search from another seed moved that by a mean 0.04 eV (3%), and lowered no highest saddle by over 0.05 eV, but in two it found only a barrier 0.3 or 0.5 eV (5 or 48%) higher. Of eight with a partial or stray path, it lowered one by 1.05 eV (75% of those barriers' mean). Of 11 with no barrier, it gave a saddle in one. ", "Energies are electronic ones, extrapolated to no smearing, with no zero-point, thermal or entropy terms and no spin–orbit coupling. They hold for this slab and coverage, and the slab's size wasn't varied for this case.", "A surface that earlier steps prepared may not be in its lowest form. ", "The earlier steps leave the group in a pit, where its neighbours' new atoms can press on it, and its leaving relieves that strain. "], "reacting_bonds": {"mechanism_searched": "The reacting Si atom takes F from a nearby atom, and leaves. The two atoms that lose a bond are free to join.", "site_and_mechanism": "from a nearby atom", "bonds_to_form": ["Si49–F84"], "bonds_to_break": ["Ge48–F84", "Si49–Si41"], "pairs_that_the_search_drew_together": ["Ge48–Si41"]}, "outcome": "One saddle was found on the path.", "values": [{"quantity": "barrier", "definition": "The energy of the saddle less that of the surface before the step.", "eV": {"r²SCAN+rVV10": 0.77, "HSE06-D3(BJ)": 0.77, "rev-vdW-DF2": 0.65, "RPBE": 0.5, "ωB97M-V on a cluster": 0.82}, "agreement": "The slab's 3 methods with dispersion span 0.12 eV, or 16% of r²SCAN+rVV10's value.", "zero_point_term_to_add_eV": {"r²SCAN+rVV10": -0.02}}, {"quantity": "reverse barrier", "definition": "The energy of the saddle less that of the path's end.", "eV": {"r²SCAN+rVV10": 1.08, "HSE06-D3(BJ)": 1.16, "rev-vdW-DF2": 1.17, "RPBE": 1.46, "ωB97M-V on a cluster": 0.96}, "agreement": "The slab's 3 methods with dispersion span 0.09 eV, or 8% of r²SCAN+rVV10's value.", "zero_point_term_to_add_eV": {"r²SCAN+rVV10": -0.01}}, {"quantity": "reaction energy", "definition": "The energy of the products apart less that of the surface before the step. It's negative where the step releases energy. The surface after is the lowest of 2 relaxed forms.", "eV": {"r²SCAN+rVV10": 0.11, "HSE06-D3(BJ)": -0.01, "rev-vdW-DF2": -0.2, "RPBE": -1.22, "ωB97M-V on a cluster": 0.23}, "agreement": "The slab's 3 methods with dispersion disagree on the sign, and span 0.31 eV, or 282% of r²SCAN+rVV10's value. RPBE, without dispersion, has the opposite sign to r²SCAN+rVV10.", "zero_point_term_to_add_eV": {"r²SCAN+rVV10": -0.03}}, {"quantity": "reaction energy before anything leaves", "definition": "The energy of the path's end less that of the surface before the step.", "eV": {"r²SCAN+rVV10": -0.31, "HSE06-D3(BJ)": -0.39, "rev-vdW-DF2": -0.51, "RPBE": -0.96, "ωB97M-V on a cluster": -0.14}, "agreement": "The slab's 3 methods with dispersion agree on the sign, and span 0.20 eV, or 65% of r²SCAN+rVV10's value. RPBE, without dispersion, has the same sign as r²SCAN+rVV10.", "zero_point_term_to_add_eV": {"r²SCAN+rVV10": -0.01}}, {"quantity": "desorption energy of what leaves", "definition": "The energy of the products apart less that of the path's end. It includes the surface's relaxation afterwards, and no barrier to it was searched for.", "eV": {"r²SCAN+rVV10": 0.43, "HSE06-D3(BJ)": 0.38, "rev-vdW-DF2": 0.31, "RPBE": -0.26, "ωB97M-V on a cluster": 0.37}, "agreement": "The slab's 3 methods with dispersion agree on the sign, and span 0.12 eV, or 28% of r²SCAN+rVV10's value. RPBE, without dispersion, has the opposite sign to r²SCAN+rVV10.", "zero_point_term_to_add_eV": {"r²SCAN+rVV10": -0.02}}], "rate_constants": {"about": "log₁₀ of rates in s⁻¹ over one saddle at one site, by harmonic transition-state theory. Each takes its method's energies, and r²SCAN+rVV10's quantum vibrations of the atoms that the zero-point terms cover, with those under 50 cm⁻¹ raised to that. The spread is that of the methods with dispersion. It isn't the whole error, since tunnelling, other paths, anharmonic motion and the other atoms' entropy are left out. None is given where a barrier is too low for the theory, or from a molecule that the method binds by under 3kT. They haven't been checked against measurements, and aren't rates of growth or etching.", "tables": [{"of": "From the surface before the step over the saddle.", "rates": [{"celsius": 25, "log10_per_second": {"r²SCAN+rVV10": 0.2, "HSE06-D3(BJ)": 0.2, "rev-vdW-DF2": 2.2, "RPBE": 4.8, "ωB97M-V on a cluster": -0.6}, "spread_in_decades": 2.8}, {"celsius": 250, "log10_per_second": {"r²SCAN+rVV10": 5.8, "HSE06-D3(BJ)": 5.8, "rev-vdW-DF2": 6.9, "RPBE": 8.4, "ωB97M-V on a cluster": 5.3}, "spread_in_decades": 1.6}, {"celsius": 600, "log10_per_second": {"r²SCAN+rVV10": 8.8, "HSE06-D3(BJ)": 8.8, "rev-vdW-DF2": 9.4, "RPBE": 10.3, "ωB97M-V on a cluster": 8.5}, "spread_in_decades": 0.9}]}, {"of": "Backwards from the path's end over the saddle.", "rates": [{"celsius": 25, "log10_per_second": {"r²SCAN+rVV10": -6.5, "HSE06-D3(BJ)": -7.8, "rev-vdW-DF2": -7.9, "RPBE": null, "ωB97M-V on a cluster": -4.4}, "spread_in_decades": 3.5}, {"celsius": 250, "log10_per_second": {"r²SCAN+rVV10": 1.3, "HSE06-D3(BJ)": 0.5, "rev-vdW-DF2": 0.4, "RPBE": null, "ωB97M-V on a cluster": 2.4}, "spread_in_decades": 2.0}, {"celsius": 600, "log10_per_second": {"r²SCAN+rVV10": 5.4, "HSE06-D3(BJ)": 4.9, "rev-vdW-DF2": 4.9, "RPBE": null, "ωB97M-V on a cluster": 6.1}, "spread_in_decades": 1.2}]}]}, "notes": ["A separate search over sites and conformers found no product of this equation alone that lies more than 0.05 eV below this path's.", "HSE06-D3(BJ)'s values, and those on a cluster that build on them, are less sure, since the program warned of the saddle (dispersion reference change)."], "states": {"about": "All of these are r²SCAN+rVV10's, unless a key names another method. An atom's number is its place in the cell, and a bonded neighbour is any atom within about 1.3 times the sum of the covalent radii, which at a saddle can be a mere contact. Energies count from the surface before the step, with any arriving gas far away. An imaginary wavenumber is from DFT's curvature along a direction that the optimiser's model gave, so its size is a lower limit. Bader's charges are left out where their basins were doubtful, and on a slab with covalent bonds between like atoms, where their signs can mislead. Löwdin's are on another scale, and are too positive by the electrons that their orbitals miss, as their mean shows. A slab's gap and edges are those of the whole thin slab at its k-points, surface states and underside included, so they aren't the material's own. Those points omit Γ, so they can overstate even the slab's gap, and serve only to compare states. Where a molecule has no bound empty level, its LUMO is a state of its box. The dipole is the whole cell's, and is positive where its positive end is on top.", "in_order": [{"state": "the surface before the step", "is": "a minimum", "energy_eV": 0.0, "lengths_Å": {"Si49–F84": 2.3, "Ge48–F84": 1.83, "Si49–Si41": 2.33, "Ge48–Si41": 4.14}, "bonded_neighbours_Å": {"Si41": "Si49 2.33, Si50 2.35, Si34 2.36, Si37 2.36", "Ge48": "F84 1.83, Si36 2.37, Si56 2.37, Si33 2.41", "Si49": "F73 1.57, F81 1.60, F83 1.60, Si41 2.33", "F84": "Ge48 1.83"}, "loewdin_charges_e": {"Si41": -0.1, "Ge48": 0.41, "Si49": 1.7, "F84": -0.47, "mean of all atoms": 0.05}, "gap_eV": {"r²SCAN+rVV10": 1.62, "HSE06-D3(BJ)": 2.08}, "band_edges_from_the_vacuum_eV": {"r²SCAN+rVV10": {"highest_filled": -6.91, "lowest_empty": -5.29}, "HSE06-D3(BJ)": {"highest_filled": -7.3, "lowest_empty": -5.23}}, "dipole_e_Å": -1.1}, {"state": "the path's start", "is": "a minimum", "energy_eV": 0.0, "lengths_Å": {"Si49–F84": 2.3, "Ge48–F84": 1.83, "Si49–Si41": 2.33, "Ge48–Si41": 4.14}}, {"state": "the saddle", "is": "a saddle", "energy_eV": 0.77, "lengths_Å": {"Si49–F84": 1.66, "Ge48–F84": 2.2, "Si49–Si41": 2.73, "Ge48–Si41": 4.02}, "angles_deg": {"Ge48–F84–Si49": 154, "Si41–Si49–F84": 84}, "imaginary_wavenumber_per_cm": 96, "bonded_neighbours_Å": {"Si41": "Si37 2.34, Si50 2.35, Si34 2.36, Si49 2.73", "Ge48": "F84 2.20, Si36 2.37, Si56 2.38, Si33 2.39", "Si49": "F73 1.58, F81 1.58, F83 1.59, F84 1.66, Si41 2.73", "F84": "Si49 1.66, Ge48 2.20"}, "loewdin_charges_e": {"Si41": -0.22, "Ge48": 0.24, "Si49": 1.94, "F84": -0.44, "mean of all atoms": 0.04}, "gap_eV": {"r²SCAN+rVV10": 1.22, "HSE06-D3(BJ)": 1.65}, "dipole_e_Å": -1.15}, {"state": "the path's end", "is": "a minimum", "energy_eV": -0.31, "lengths_Å": {"Si49–F84": 1.57, "Ge48–F84": 3.3, "Si49–Si41": 4.0, "Ge48–Si41": 3.07}, "bonded_neighbours_Å": {"Si41": "Si37 2.35, Si34 2.38, Si50 2.45", "Ge48": "Si36 2.41, Si33 2.43, Si56 2.51", "Si49": "F81 1.55, F73 1.56, F84 1.57, F83 1.57", "F84": "Si49 1.57"}, "loewdin_charges_e": {"Si41": 0.01, "Ge48": -0.08, "Si49": 2.15, "F84": -0.47, "mean of all atoms": 0.04}, "gap_eV": {"r²SCAN+rVV10": 0.89, "HSE06-D3(BJ)": 1.3}, "dipole_e_Å": -0.83}, {"state": "the surface after the step", "is": "a minimum", "lengths_Å": {"Ge48–Si41": 3.07}, "bonded_neighbours_Å": {"Si41": "Si37 2.35, Si34 2.38, Si50 2.45", "Ge48": "Si36 2.41, Si33 2.43, Si56 2.51"}, "loewdin_charges_e": {"Si41": 0.02, "Ge48": -0.08, "mean of all atoms": 0.04}, "gap_eV": {"r²SCAN+rVV10": 0.88, "HSE06-D3(BJ)": 1.29}, "band_edges_from_the_vacuum_eV": {"r²SCAN+rVV10": {"highest_filled": -6.66, "lowest_empty": -5.78}, "HSE06-D3(BJ)": {"highest_filled": -7.02, "lowest_empty": -5.73}}, "dipole_e_Å": -0.91}, {"state": "the leaving gas", "is": "a molecule of SiF₄", "lengths_Å": {"Si49–F84": 1.56}, "bonded_neighbours_Å": {"Si49": "F83 1.56, F84 1.56, F81 1.56, F73 1.56", "F84": "Si49 1.56"}, "loewdin_charges_e": {"Si49": 2.19, "F84": -0.47, "mean of all atoms": 0.06}, "homo_lumo_gap_eV": {"r²SCAN+rVV10": 10.51, "HSE06-D3(BJ)": 11.53}}]}, "structures": {"about": "Positions in Å of the reacting groups and the atoms that hold them, with the vacuum along +z. The minima and saddles are r²SCAN+rVV10's. The slab is periodic in its plane, so two bonded atoms may be printed a cell apart.", "the path's start": "Si33 0.00 5.49 12.46; Si34 2.75 8.22 12.44; Si36 2.74 2.64 12.20; Si37 5.34 5.40 12.37; Si41 4.15 6.88 13.77; Ge48 1.32 3.86 13.65; Si49 2.80 6.53 15.64; Si50 6.02 7.73 14.93; Si56 0.46 2.12 15.01; F73 3.34 5.71 16.86; F81 1.24 6.25 15.43; F83 2.75 8.05 16.14; F84 2.74 4.46 14.64", "the saddle": "Si33 -0.06 5.52 12.43; Si34 2.76 8.13 12.49; Si36 2.80 2.72 12.25; Si37 5.37 5.44 12.35; Si41 4.04 6.68 13.83; Ge48 1.19 3.84 13.58; Si49 2.89 5.94 16.20; Si50 5.87 7.69 14.89; Si56 0.44 2.08 15.00; F73 4.38 5.81 16.71; F81 2.10 5.54 17.51; F83 2.29 7.40 15.99; F84 2.26 4.69 15.30", "the path's end": "Si33 0.01 5.48 12.47; Si34 2.69 8.13 12.48; Si36 2.77 2.77 12.27; Si37 5.38 5.39 12.27; Si41 3.88 6.49 13.71; Ge48 1.70 4.32 13.77; Si49 2.08 6.75 17.27; Si50 5.75 7.50 14.92; Si56 0.65 2.37 14.96; F73 3.34 5.88 17.56; F81 1.54 7.37 18.59; F83 2.48 7.87 16.26; F84 0.99 5.84 16.61"}, "run_times": ["r²SCAN+rVV10 relaxation, with the learned potential PET-MAD choosing the steps, 12 runs (79 to 84 atoms): 32 to 240 s each on 16 vCPUs (AMD EPYC, Intel Xeon).", "r²SCAN+rVV10 single point, with a search for lower electronic states, 16 runs (79 to 84 atoms): 53 to 328 s each on 16 vCPUs (AMD EPYC, Intel Xeon).", "search for the lowest product with the learned potential PET-MAD and D3(BJ), 3 runs (82 to 84 atoms): 103 to 468 s each on 16 vCPUs (AMD EPYC, Intel Xeon).", "r²SCAN+rVV10 relaxation of a molecule in the DFT code, with the learned potential PET-MAD choosing the steps, 3 runs (2 to 5 atoms): 16 to 25 s each on 8 vCPUs (AMD EPYC).", "r²SCAN+rVV10 single point of a molecule in the DFT code, with a search for lower electronic states, 3 runs (2 to 5 atoms): 18 to 21 s each on 8 vCPUs (AMD EPYC).", "relaxations with the learned potential PET-MAD and D3(BJ) (84 atoms): 234 s on 8 vCPUs (AMD EPYC).", "search for the step's paths with the learned potential PET-MAD and D3(BJ) (84 atoms): 2,462 s on 16 vCPUs (AMD EPYC).", "starts for a second search with the learned potential PET-MAD and D3(BJ) (84 atoms): 230 s on 8 vCPUs (AMD EPYC).", "searches for saddles and their ends with a learned potential, and not DFT (84 atoms): 54 s on one shared H100.", "single points on a second search's paths with the learned potential PET-MAD and D3(BJ) (84 atoms): 59 s on 4 vCPUs (AMD EPYC).", "r²SCAN+rVV10 search for saddles and their ends in the DFT code, with the learned potential PET-MAD choosing the steps (84 atoms): 3,617 s on 16 vCPUs (Intel Xeon).", "first guesses at the step's saddles with the learned potential PET-MAD and D3(BJ) (84 atoms): 241 s on 16 vCPUs (AMD EPYC).", "relaxations with a learned potential, and not DFT (79 atoms): 8 s on one shared H100.", "checks of the proposed structures with the learned potential PET-MAD and D3(BJ) (84 atoms): 24 s on 8 vCPUs (Intel Xeon).", "rev-vdW-DF2 single point of a molecule in the DFT code, with a search for lower electronic states (5 atoms): 17 s on 8 vCPUs (AMD EPYC).", "RPBE single point of a molecule in the DFT code, with a search for lower electronic states (5 atoms): 10 s on 8 vCPUs (AMD EPYC).", "HSE06-D3(BJ) single point of a molecule in the DFT code, with a search for lower electronic states (5 atoms): 16 s on 8 vCPUs (AMD EPYC).", "rev-vdW-DF2 single point, with a search for lower electronic states (84 atoms): 39 s on 16 vCPUs (AMD EPYC).", "RPBE single point, with a search for lower electronic states (84 atoms): 44 s on 16 vCPUs (AMD EPYC).", "HSE06-D3(BJ) single point, with a search for lower electronic states (84 atoms): 14 s on one H200.", "rev-vdW-DF2 single points on 3 structures in the DFT code, with a search for lower electronic states (84 atoms): 191 s on 16 vCPUs (AMD EPYC).", "RPBE single points on 3 structures in the DFT code, with a search for lower electronic states (84 atoms): 128 s on 16 vCPUs (AMD EPYC).", "HSE06-D3(BJ) single points on 3 structures in the DFT code, with a search for lower electronic states (84 atoms): 41 s on one H200.", "r²SCAN+rVV10 force constants by finite differences in the DFT code, 4 runs (79 to 84 atoms): 339 to 748 s each on 16 vCPUs (AMD EPYC).", "r²SCAN+rVV10 force constants by finite differences in the DFT code (5 atoms): 86 s on 8 vCPUs (AMD EPYC).", "single points of a molecule or a capped cluster in HSE06-D3(BJ), ωB97M-V, r²SCAN+rVV10, in a triple-zeta basis, in the DFT code, 3 runs (34 atoms): 41 to 52 s each on 16 vCPUs (AMD EPYC, Intel Xeon).", "single points of a molecule or a capped cluster in HSE06-D3(BJ), ωB97M-V, r²SCAN+rVV10, in a triple-zeta basis, in the DFT code, 2 runs (5 to 29 atoms): 4 to 52 s each on 8 vCPUs (AMD EPYC, Intel Xeon)."]}